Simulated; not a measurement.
{"film": "amorphous In–Zn oxide (In:Zn = 1:5)", "defect": "one added H", "method": "Plane-wave PAW DFT in VASP 6.6.1, with the potentials In_d, Ga_d_GW, Zn, O and H, at 450 eV, in a periodic amorphous cell of about 72 metal atoms, made self-consistent at the one k-point (¼, ¼, ¼). Each run begins with a rough one in PBEsol, which in a charged cell gives a BRMIX warning, as it starts from neutral atoms. Every run is a single point at a structure that r²SCAN relaxed in our DFT code, in a cell that a learned potential had quenched. A defect's structure is a minimum from a search about one site. It needn't be the lowest there, nor its charge the stable one. The cell has one defect for about 100 O, and a uniform background cancels any charge. Its O are matched to the perfect film's by the least movement, which also names any vacant site, and a distance from the defect is from the nearest of that site and its H. r²SCAN and LAK are meta-GGAs, and HSE06 is a screened hybrid. A quadrupole coupling, as NMR sees it, is C_Q = eQV_zz/h, where V_zz is the largest principal value in size of the electric field gradient at the nucleus, with the atoms at rest and no spin. η is that tensor's asymmetry, from 0 to 1, and near 1 the sign of C_Q means little. Q is 2.85783 for ²H, −25.58 for ¹⁷O, 772 for ¹¹⁵In, 107 for ⁷¹Ga and 122 for ⁶⁷Zn, in mb (Pyykkö, Mol. Phys. 116, 1328, 2018), the last good to 8%. The cores are frozen, so their polarisation is left out. The atoms described are any H, any hydroxyl's O, the nearest metal to any H on metal and, where electrons are trapped, the nearby metal or pair of metals whose spheres gain most s electrons in r²SCAN. Beside an H, those must also match the metals that hold the electrons in our DFT code. If that leaves no O or no metal, the most changed one is added, which is that within 4 Å whose 1s level the defect moves most, up or down. In, Ga and Zn count as bonded to O within 2.65, 2.35 and 2.5 Å, and to H within 2.45, 2.2 and 2.25, and H to O within 1.3.", "film's_making": "The film is modelled by 6 cubic, periodic and stoichiometric cells of 150 atoms, with no surface and no hydrogen of their own. A learned potential cooled each from a melt, at 30 K/ps from 1,900 to 700 K, at no pressure. Most compositions were cooled more slowly, but those like this one then tend to crystallise. 2 more of this film's cells were dropped for beginning to crystallise. r²SCAN relaxed the cells to zero pressure, though a cube keeps a shear stress of about 1 GPa, and aged them: it put a vacancy (neutral, and +2) or a proton at each O, or a hydride beside each metal atom, relaxed, undid that and relaxed again, and kept any form that was over 0.04 eV lower with no O–O or metal–metal bond. A wider search can still find lower ones. A sputtered or ALD film isn't made so, and its structure may differ.", "known_errors": "Against PySCF's r²SCAN with all electrons in 11 small molecules, the gradients at In, Ga and Zn were on average 10 to 12% too small with the usual potentials, and 2 to 4% with semicore ones, which free the next s and p shells. With either they were about 4% too small at O, and 3% too large at H. In four cells of amorphous InGaZnO₄, semicore potentials raised In's by 10%, Ga's by 9% and Zn's by 4%. No value here is corrected for that. In five defects' cells with the usual potentials, a cutoff of 600 eV or four k-points moved an element's in r²SCAN by under 1% on average. No larger cell was tried, and no second code has repeated a film.", "lab_check": "Against seven measured couplings of Zn, Ga and O in crystalline oxides and hydroxides, r²SCAN's median miss was 20%, which misses our bar of 15%, LAK's 20% and HSE06's 18%. r²SCAN's were 20 to 26% too small at three Ga, 43% at the one Zn, and up to 17% too large at three O. With semicore potentials, which we tried afterwards, its median miss was 18%. We found none at In or H, or in a film.", "series": "Quadrupole couplings: added H atoms in amorphous In–Zn oxide (In:Zn = 1:5)", "cell": {"name": "cell 2, site 94", "atoms_with_no_defect": "In12 Zn60 O78", "side_Å": 12.24, "film's_density_g/cm³": 5.92}, "charge": "+1", "hydrogen_is": "a hydroxyl", "atoms_within_4_Å_of_the_defect_or_described_below,_by_their_numbers_in_this_cell,_xyz_in_Å": "H 150: 0.00 0.00 0.00; O 94: -0.33 -0.17 -0.89; Zn 39: -1.05 -2.04 -0.49; Zn 25: -1.34 1.67 -1.01; O 125: -0.80 -1.70 1.46; O 119: -0.11 2.32 0.56; Zn 71: 1.36 -0.30 -1.94; Zn 56: 1.07 -1.27 1.92; O 85: 2.18 -1.37 0.38; O 109: 1.46 0.72 2.33; Zn 30: -2.30 -0.44 1.67; Zn 61: -0.35 1.59 2.39; In 8: 2.02 1.99 0.67; O 100: -2.81 0.84 0.29; O 135: 2.14 1.46 -1.45; O 138: 0.08 -3.49 -1.05; O 102: -2.87 -2.04 -1.09; O 77: 2.07 -2.13 -2.26; O 84: 0.40 -0.68 -3.67; O 130: -1.73 0.59 3.30; O 127: -1.45 1.87 -2.97; Zn 47: 2.17 -3.10 -0.53; Zn 38: 3.75 -0.72 1.14", "about_this_form": ["A wider search in r²SCAN has since found a lower form at this site and charge.", "The film doesn't go back once this defect is undone, so its changes include a lasting rearrangement."], "nuclei": [{"nucleus": "²H of atom 150", "is": "a hydroxyl's H", "neighbours_(and_how_many_O_each_metal_has)": "nearest O at 0.966 and 2.38 Å; its O has Zn at 1.99 Å (4 O), Zn at 2.04 Å (4 O), Zn at 2.10 Å (5 O)", "C_Q_MHz": {"r²SCAN": 0.301, "LAK": 0.302, "HSE06": 0.304}, "η": {"r²SCAN": 0.01, "LAK": 0.01, "HSE06": 0.01}}, {"nucleus": "¹⁷O of atom 94", "is": "a hydroxyl's O", "neighbours_(and_how_many_O_each_metal_has)": "Zn at 1.99 Å (4 O), Zn at 2.04 Å (4 O), Zn at 2.10 Å (5 O); H at 0.966 Å", "from_the_defect_Å": 0.97, "in_the_perfect_film": "Zn at 1.93 Å (4 O), Zn at 1.99 Å (4 O), Zn at 2.04 Å (4 O), Zn at 2.07 Å (5 O)", "moved_from_there_Å": 0.38, "in_the_perfect_film_in_r²SCAN": {"C_Q_MHz": -1.39, "η": 0.7}, "C_Q_MHz": {"r²SCAN": -6.31, "LAK": -6.76, "HSE06": -6.32}, "η": {"r²SCAN": 0.18, "LAK": 0.16, "HSE06": 0.18}}, {"nucleus": "⁶⁷Zn of atom 38", "is": "the most changed metal within 4 Å", "neighbours": "O at 1.86, 1.93 and 1.96 Å; nearest metal Zn at 2.85 Å", "from_the_defect_Å": 3.99, "in_the_perfect_film": "O at 1.91, 1.95 and 1.97 Å; nearest metal Zn at 2.94 Å", "moved_from_there_Å": 0.27, "in_the_perfect_film_in_r²SCAN": {"C_Q_MHz": 44.6, "η": 0.38}, "C_Q_MHz": {"r²SCAN": 50.1, "LAK": 51.2, "HSE06": 50.8}, "η": {"r²SCAN": 0.4, "LAK": 0.39, "HSE06": 0.43}}], "other_atoms_within_4_Å": {"columns": "the atom (and its neighbours), its distance from the defect in Å, C_Q in MHz in the perfect film in r²SCAN, the same here in r²SCAN, LAK and HSE06, and η here in r²SCAN", "rows": ["Zn 39 (4 O) 2.34 19.5 21.2 21.6 21.6 0.46", "Zn 25 (5 O) 2.37 -11.0 20.1 20.6 20.2 0.39", "O 125 (Zn4) 2.38 1.69 -1.99 -1.94 -2.01 0.97", "O 119 (InZn3) 2.39 1.82 1.66 1.59 1.72 0.66", "Zn 71 (4 O) 2.39 -14.8 -16.7 -17.1 -17.4 0.69", "Zn 56 (4 O) 2.54 -17.2 18.0 18.4 18.6 0.36", "O 85 (Zn3, was Zn4) 2.60 2.86 -2.50 -2.43 -2.53 0.59", "O 109 (InZn3) 2.84 -2.09 2.24 2.17 2.32 0.61", "Zn 30 (4 O) 2.87 15.1 12.3 12.7 12.7 0.85", "Zn 61 (4 O) 2.89 19.2 -14.6 -15.0 -15.5 0.53", "In 8 (5 O) 2.91 127 -75 -73 -80 0.95", "O 100 (Zn4) 2.95 2.15 2.55 2.43 2.58 0.79", "O 135 (InZn3) 2.97 2.52 2.53 2.44 2.60 0.43", "O 138 (InZn3) 3.64 1.80 1.65 1.58 1.73 0.79", "O 102 (InZn3) 3.69 2.45 2.85 2.72 2.99 0.58", "O 77 (InZn3) 3.73 -1.64 -2.18 -2.09 -2.29 0.34", "O 84 (In2Zn2) 3.76 -2.07 -2.52 -2.26 -2.73 0.37", "O 130 (Zn4) 3.77 3.34 3.32 3.24 3.37 0.40", "O 127 (InZn3) 3.80 -1.98 -1.52 -1.44 -1.55 0.70", "Zn 47 (5 O) 3.82 -20.5 16.2 16.6 16.7 0.95"]}, "run_times": ["r²SCAN ground state, with core levels and field gradients, in VASP, 2 runs (150 to 151 atoms): 463 to 493 s each on 16 vCPUs (AMD EPYC, Intel Xeon).", "LAK ground state, with core levels and field gradients, in VASP (151 atoms): 517 s on 16 vCPUs (AMD EPYC).", "HSE06 ground state, with core levels and field gradients, in VASP (151 atoms): 2,488 s on 16 vCPUs (AMD EPYC)."]}